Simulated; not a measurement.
{"series": "The residual resistivity of Ru (hcp) with Cu on sites of Ru", "what_changes": "their number", "about": "These values are gathered from the members' own records, and the series may have further members that aren't given here. A pair of members is compared in the methods that have both. The methods disagree on it if two put it in opposite orders, each by more than any stated margin, and it's otherwise too close to tell if one is within that margin. Signs are counted likewise. A percentage is null where the mean size is within the margin. Agreement between methods doesn't show that they're right.", "quantities": [{"quantity": "the residual resistivity, in µΩ·cm", "methods_and_checks": ["The Kubo–Greenwood formula on plane-wave DFT in VASP, with our own extrapolation from an added scattering rate η to none, in three random supercells of about 200 sites, with their atoms at rest after relaxations by a learned potential and then PBEsol. The cells' scatter leaves a value unsure by several per cent or more, in all the methods alike, so close members' order is unsure. We didn't calculate whether a crystal would hold so much disorder. We compared about 680 of our results with about 3 defects for each 100 sites, in PBEsol, with the dilute limit by another method and program, which they needn't match exactly. In hosts with ample carriers, about 530 defects with no spin gave a median of 0.99 times that limit, with four fifths between 0.78 and 1.22 times, and all between 0.3 and 2.5. Another 70 weak scatterers, whose limit is under 5 µΩ·cm, gave 0.8 to 2.3 times, and 34 that were run with spin 0.2 to 1.9. In semimetals and other hosts with few carriers, 46 gave 0.1 to 3.3 times. That leaves out the cases that we call unresolved and ten whose guests lay in another place, and no larger amount was compared. The functionals share these errors, so their spread is no bound on them. This method narrowly passed its lab check on crystals. r²SCAN (or PBEsol, for three with moments) was off by a factor of 1.32 on average, where our limit for passing is 1.35, against the measured residual resistivities of 21 crystals with 2 to 26% of vacancies or solutes. It gave 0.6 to 1.3 times the measured value, but 3.5 times for one nitride whose perfect crystal is unstable. It put in the right order all ten pairs that differ only in amount, and whose measured values differ by over 20%. None had interstitials or exchanged atoms, and none was of NiAl, TiN, Ru, Mo, Rh or Ir."], "members": [{"member": "3.1 for each 100 of all its sites", "r²SCAN": 13.2, "PBEsol": 13.0, "LDA": 13.0}, {"member": "6.2 for each 100 of all its sites", "r²SCAN": 26.4, "PBEsol": 26.6, "LDA": 26.2}, {"member": "12.0 for each 100 of all its sites", "r²SCAN": 48.5, "PBEsol": 48.9, "LDA": 48.2}], "agreement": {"margin": 2.0, "all methods": {"on_each_member's_sign": {"agree": 3, "disagree": 0}, "on_each_pair's_order": {"agree": 3, "disagree": 0}}, "PBEsol against r²SCAN": {"on_each_member's_sign": {"agree": 3, "disagree": 0}, "on_each_pair's_order": {"agree": 3, "disagree": 0}, "mean_difference": 0.133, "mean_absolute_difference_as_percent_of_the_mean_size": 0.9, "mean_absolute_difference_in_changes_between_members_as_percent_of_their_mean_size": 1.7}, "LDA against r²SCAN": {"on_each_member's_sign": {"agree": 3, "disagree": 0}, "on_each_pair's_order": {"agree": 3, "disagree": 0}, "mean_difference": -0.233, "mean_absolute_difference_as_percent_of_the_mean_size": 0.8, "mean_absolute_difference_in_changes_between_members_as_percent_of_their_mean_size": 0.3}}}]}